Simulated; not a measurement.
{"formula": "CoPSe", "space_group": "Pbca", "property": "spin–orbit splittings at the band edges", "method": {"name": "r²SCAN with spin–orbit coupling", "program": "dft", "known_error": "In our tests on 11 semiconductors with no atom heavier than tellurium, r²SCAN's split-off energies were typically 5% under the measured ones (in Carrier and Wei, arXiv:cond-mat/0403409), while its gaps are usually too narrow, and its spin splittings have had only one test against measurement (Sakano et al., arXiv:1205.3005)."}, "notes": ["The bands, and so the gap, were made self-consistent with spin–orbit coupling, with no atom moved.", "The crystal has an inversion, which with time reversal keeps every level twofold, so no band's spins are split.", "Coordinates of k are in the reciprocal axes of the conventional cell."], "structure": {"cell": {"a": 5.577, "b": 5.659, "c": 11.191}, "sites": [["Co", "8c", 0.0135, 0.1787, 0.1198], ["P", "8c", 0.1264, 0.6807, 0.5648], ["Se", "8c", 0.1184, 0.0703, 0.3237]], "relaxed_in": "r²SCAN", "starting_structure": "a calculated one from the Materials Project"}, "values": {"r²SCAN_gap_without_the_coupling_eV": 0.86, "r²SCAN_gap_with_the_coupling_eV": 0.86, "valence_top_at": "near k = (0, 0.34, 0.23)", "conduction_bottom_at": "Γ", "valence_spin_splitting_meV": 0, "valence_spin_splitting_coefficient_α_eV_Å": 0, "conduction_spin_splitting_meV": 0, "conduction_spin_splitting_coefficient_α_eV_Å": 0}, "ground_state": {"method": "r²SCAN", "program": "dft", "energy_above_hull_meV_per_atom": 0, "magnetic_order": "none"}, "notes_on_the_results": {"notes": ["Without the coupling, neither edge is a threefold level that lies clear of the other bands, so no split-off energy is given.", "The remaining notes are on the crystal's structure and ground state.", "At its size, the gap in r²SCAN is typically 20 to 40% too narrow, by our tests, and can be under half the real one."]}, "run_times": {"this_property": ["r²SCAN+SOC single point with band energies (24 atoms, 48 k-points, with a search for the band edges over many further k-points): 32 s on 16 vCPUs (AMD EPYC)."]}}